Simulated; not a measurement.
{"formula": "Sr2YbRuO6", "space_group": "P2_1/c", "property": "relaxed structure and formation energy", "method": {"name": "r²SCAN", "program": "our DFT code", "known_error": "On oxides and halides in our tests, it missed measured formation enthalpies by 0.07 eV per atom and volumes by 1% on average."}, "notes": ["A learned potential took the relaxation's first steps, and DFT finished it. No distortion of lower symmetry was looked for, except any that an order of spins or orbitals brings, so the crystal may be unstable against one.", "The values with spin–orbit coupling rest on a further run, with no atom moved and the spins started along c. All the others leave it out. In our tests on six compounds, our DFT code and VASP differed by 0.01 eV per atom on average in the coupling's effect on the formation energy.", "The hull is built from a list of measured and predicted phases of these elements, in the same method. Most of those were relaxed by a learned potential and then loosely by DFT, which in a few left the potential's cell as it was.", "In our tests the cohesive energies of 22 transition metals missed by 0.4 eV per atom on average, and a compound carries its elements' errors in proportion.", "A label such as O1 counts that element's sites, in the structure's order.", "The formation energy is relative to fcc Sr (ferromagnetic in r²SCAN, unlike the real metal; the moments lower that metal by about 8 meV per Sr atom), fcc Yb, hcp Ru and O₂ molecules.", "Our list of phases has no other structure of this formula, so none was compared.", "r²SCAN binds trivalent Yb too weakly, by about 0.6 eV for each Yb atom beyond its usual error, and divalent YbCl₂ by 0.4, in our tests against measurement. It also puts Yb's filled 4f levels too high, which narrows the gap of a compound of divalent Yb or closes it.", "Its gap is called direct or indirect in the zone of the magnetic cell, which is twice as large as the crystal's primitive cell and folds its bands.", "Beside the open 4f shell of trivalent Ce, Eu or Yb, the gap in r²SCAN usually opens at the 4f levels, and was 4 to 8 times too narrow in our tests on five oxides.", "With spin–orbit coupling a gap in r²SCAN is usually too narrow, so it needn't be nearer the real one than the gap without.", "The magnetic orders were compared without spin–orbit coupling, which is strong on Ru, and can change which is lowest.", "r²SCAN can choose the wrong magnetic order, or give one to a crystal that really has none."], "caution": "Some of these results are doubtful; see the notes after them.", "structure": {"cell": {"a": 5.742, "b": 5.745, "c": 9.918, "beta": 125.07}, "sites": [["Sr", "4e", 0.2569, 0.029, 0.7509], ["Yb", "2a", 0, 0, 0], ["Ru", "2d", 0.5, 0, 0.5], ["O", "4e", 0.1976, 0.0143, 0.2645], ["O", "4e", 0.2673, 0.7052, 0.0342], ["O", "4e", 0.3343, 0.2307, 0.0365]], "relaxed_in": "r²SCAN", "before_relaxation": {"source": "a calculated one from the Materials Project", "space_group": "P2_1/c", "cell": {"a": 5.779, "b": 5.862, "c": 9.999, "beta": 124.91}, "sites": [["Sr", "4e", 0.2589, 0.0421, 0.7498], ["Yb", "2a", 0, 0, 0], ["Ru", "2d", 0.5, 0, 0.5], ["O", "4e", 0.1937, 0.0204, 0.27], ["O", "4e", 0.2713, 0.6937, 0.0398], ["O", "4e", 0.3532, 0.2304, 0.0427]]}}, "values": {"formation_energy_eV_per_atom": -2.644, "energy_above_hull_meV_per_atom": 0, "cohesive_energy_eV_per_atom": 5.54, "band_gap_eV": 0.79, "gap_is_direct": true, "least_direct_gap_eV": 0.79, "density_g_per_cm3": 6.76, "volume_Å3_per_atom": 13.39, "magnetic_order": "antiferromagnetic", "kind_of_order_is_decided_in_this_method": true, "net_moment_μB_per_formula_unit": 0.0, "formation_energy_with_spin_orbit_eV_per_atom": -2.657, "band_gap_with_spin_orbit_eV": 0.69, "dimensions_of_bonding": 3, "is_polar": false, "nearest_neighbours_Å": {"Ru–O": 1.95, "Yb–O": 2.18, "Sr–O": 2.54}, "neighbours": {"Sr": "10 O at 2.54 to 3.23 Å [2 more O at 3.34 to 3.39 Å]", "Yb": "6 O at 2.18 Å [YbO₆ octahedron]", "Ru": "6 O (4 at 1.95 and 2 at 1.96 Å) [RuO₆ octahedron]", "O1": "1 Ru at 1.95 Å, 1 Yb at 2.18 Å and 4 Sr (2 at 2.54 to 2.66 and 2 at 3.15 to 3.23 Å)", "O2": "1 Ru at 1.95 Å, 1 Yb at 2.18 Å and 3 Sr (1 at 2.57, 1 at 2.77 and 1 at 2.88 Å)", "O3": "1 Ru at 1.96 Å, 1 Yb at 2.18 Å and 3 Sr (1 at 2.55, 1 at 2.78 and 1 at 2.85 Å)"}, "shortest_distances_of_other_pairs_Å": {"Sr–Ru": 3.38, "Sr–Yb": 3.39}, "lowest_mixture_of_other_formulas": [{"formula": "Sr4Ru2O9", "space_group": "P321", "share_of_atoms": 0.75, "formation_energy_eV_per_atom": -2.319, "structure_is_from": "the Materials Project"}, {"formula": "Yb2O3", "space_group": "Ia-3", "share_of_atoms": 0.25, "formation_energy_eV_per_atom": -3.469, "structure_is_from": "the Materials Project"}], "energy_above_that_mixture_meV_per_atom": -37}, "measured": ["The measured magnetic order of its Yb atoms is antiferromagnetic, in an A-type pattern, at 2 K, by neutron diffraction, on a powder (Sharma et al., arXiv:2002.10985, 2020).", "The measured ordered moment of its Ru atoms is 2.1 μB, at 2 K, by neutron diffraction, on a powder (Sharma et al., arXiv:2002.10985, 2020).", "The measured Néel temperature of its Ru atoms is about 44 K, from magnetisation and heat capacity, on a polycrystal (Singh and Tomy, arXiv:0710.4043, 2007).", "A real order can be non-collinear, or repeat over a longer distance than any of the few arrangements that are calculated.", "An ordered moment that is measured by neutrons includes the orbital part, and in an antiferromagnet is lowered by zero-point fluctuations of the spins, while a calculated one is the spin within a sphere."], "notes_on_the_results": {"notes": ["Through its 10 O, Sr shares faces with 2 Sr, 2 Yb and 2 Ru, edges with 4 Sr, 2 Yb and 2 Ru, and corners with 8 Sr. Through its 6 O, Yb shares faces with 4 Sr, edges with 4 Sr, and corners with 6 Ru. Through its 6 O, Ru shares faces with 4 Sr, edges with 4 Sr, and corners with 6 Yb.", "The relaxed crystal is itself among the listed phases, one from the Materials Project, and the Materials Project or the COD lists a sample in its space group.", "Its band edges weren't searched for again with spin–orbit coupling, so its gap with that may be too wide."]}, "run_times": {"relaxation_and_ground_state": ["Our DFT code, r²SCAN single point, 2 runs (20 atoms): 20 s (72 k-points, light settings) and 5.1 min (36 k-points, spin-polarised) on 4 vCPUs (AMD EPYC).", "Our DFT code, r²SCAN single point, 26 runs (spin-polarised): from 28 s (20 atoms, 72 k-points, light settings) to 15 min (40 atoms, 32 k-points, light settings) on 16 vCPUs (AMD EPYC), summing to 2.1 h.", "Our DFT code, r²SCAN relaxation, 2 runs (spin-polarised): 4.3 min (20 atoms, 72 k-points, 7 steps) and 6.3 min (40 atoms, 32 k-points, 5 steps) on 16 vCPUs (AMD EPYC).", "Our DFT code, r²SCAN relaxation, 3 runs (20 atoms, spin-polarised): from 6.3 min (72 k-points, 7 steps) to 23 min (150 k-points, 9 steps) on 32 vCPUs (AMD EPYC), summing to 36 min.", "Our DFT code, r²SCAN relaxation, with its SCF unconverged, 3 runs (20 atoms, spin-polarised): from 2.1 min (72 k-points) to 5.5 min (150 k-points) on 16 vCPUs (AMD EPYC), summing to 10 min.", "Our DFT code, r²SCAN single point, with its SCF unconverged (20 atoms, 150 k-points, spin-polarised): 4.8 min on 16 vCPUs (AMD EPYC).", "Our DFT code, r²SCAN single point with band energies, 3 runs (40 atoms, spin-polarised): from 3.1 min (3×3×3 k-mesh, bands at 12 k-points) to 8.9 min (75 k-points, bands at 108 k-points) on 16 vCPUs (AMD EPYC), summing to 19 min.", "Our DFT code, r²SCAN+SOC single point with band energies (40 atoms, 3×3×3 k-mesh, bands at 12 k-points): 27 min on 16 vCPUs (AMD EPYC).", "Together these used 72 vCPU-hours."]}}